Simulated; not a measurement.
{"formula": "Rb2CeInBr6", "space_group": "P2_1/c", "property": "magnetic ordering temperature, exchange couplings and magnons", "method": {"name": "r²SCAN+U (U = 1 eV on Ce) fit to collinear orders' energies, with a classical Monte Carlo", "program": "The DFT code and UppASD 6.0.2", "known_error": "Our tests had too few crystals with such spins to give its error."}, "notes": ["These values belong to the calculated collinear order, which may well not be the real one, and another order would have others.", "The couplings are from the energies of collinear orders, with the relaxed crystal held. 13 runs were made, in cells of up to 40 atoms. The k-meshes have 8 to 12 points.", "The Curie–Weiss temperature is much rougher than an ordering temperature, and can have the wrong sign where couplings compete.", "With the same couplings, quantum spins S would have mean-field and Curie–Weiss temperatures (S + 1)/S times as large as these classical ones.", "With a U the couplings and magnons may still be too strong. Classical spins order too low, which can hide that in the temperature.", "The remaining notes are on the crystal's structure and ground state.", "In our tests on UO₂, CeO₂ and CeF₃, the gap in r²SCAN+U was about 1 to 3 eV too narrow (against the measured gaps in Chen and Kaltsoyannis, J. Phys. Chem. C 126, 11426, 2022; Lukens et al., Chemical Science, 2023; and Itoh et al., Journal of Luminescence, 2009).", "r²SCAN+U can choose the wrong magnetic order, or give one to a crystal that really has none."], "caution": "Some of these results are doubtful; see the notes after them.", "values": {"curie_temperature_K": null}, "structure": {"cell": {"a": 7.949, "b": 8.668, "c": 13.684, "beta": 122.89}, "sites": [["Rb", "4e", 0.2905, 0.0856, 0.7545], ["Ce", "2a", 0, 0, 0], ["In", "2d", 0.5, 0, 0.5], ["Br", "4e", 0.1118, 0.0461, 0.2391], ["Br", "4e", 0.2347, 0.7142, 0.0663], ["Br", "4e", 0.3534, 0.1767, 0.0529]], "relaxed_in": "r²SCAN+U (U = 1 eV on Ce)", "starting_structure": "a calculated one from the Alexandria database"}, "ground_state": {"method": "r²SCAN+U", "program": "dft", "energy_above_hull_meV_per_atom": 31, "magnetic_order": "ferromagnetic", "kind_of_order_is_decided_in_this_method": false}, "notes_on_the_results": {"notes": ["The fit is too poor for any of the figures below to be given as a value. Such a misfit comes from couplings of more than two spins, from orbitals that are filled differently in different orders, or from longer couplings than could be fitted.", "They are fitted to E = −Σ J e·e over pairs of unit vectors, so a positive J favours parallel spins. There are 4 couplings, out to 8.7 Å, which take in those of longer bonds. Of the couplings, 3 are too small to tell from none, and taken as none. The fit misses the energies by 0.02 meV per spin, where those energies span 0.08 meV per spin. The spins are Ce 1.0 μB, by the orders' net moments. Spin–orbit coupling is left out, and the functional describes the f moments of Ce badly, so what follows may be far from the truth.", "The chief couplings in meV, each with the first atom's number of such neighbours: Ce–Ce −0.02 (2 at 7.95 Å).", "All of one atom's couplings add up to: Ce −0.04 meV.", "Cooled in UppASD, the model ends in a spiral or canted state, 0.04 meV per spin below this order. In that state the Ce–Ce pairs at 7.95 Å that are parallel in this order have a mean cosine of −1.00.", "In a classical Monte Carlo (UppASD) it is disordered even at a twenty-fifth of the 0.17 K of mean field, so no ordering temperature or magnons are given. Its couplings of over a twentieth of the strongest join the spins only into chains. The Curie–Weiss temperature is −0.17 K for these classical spins.", "The remaining notes are on the crystal's structure and ground state.", "The magnetic order is undecided, since the lowest states are too close to rank with confidence. The spins lie 7.9 Å or more apart and hardly couple, so they would be paramagnetic at all but the lowest temperatures."]}, "run_times": {"this_property": ["r²SCAN+U single point, 12 runs (spin-polarised): from 42 s (20 atoms, 12 k-points) to 3.4 min (40 atoms, 9 k-points) on 16 vCPUs (Intel Xeon), summing to 24 min.", "r²SCAN+U single point (20 atoms, 12 k-points, spin-polarised): 2.4 min on 4 vCPUs (Intel Xeon).", "UppASD, classical Heisenberg Monte Carlo temperature scan with the model's ground state (2 spins and 2 couplings per cell, supercells of some thousands of spins): 18 s on 16 vCPUs (AMD EPYC).", "Together these used 6.5 vCPU-hours."]}}